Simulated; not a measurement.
{"film": "amorphous Ga–Zn oxide (Ga:Zn = 2:1)", "defect": "two H in an oxygen vacancy", "method": "Plane-wave PAW DFT in VASP 6.6.1, with the potentials In_d, Ga_d_GW, Zn, O and H, at 450 eV, in a periodic amorphous cell of about 72 metal atoms, made self-consistent at the one k-point (¼, ¼, ¼). Each run begins with a rough one in PBEsol, which in a charged cell gives a BRMIX warning, as it starts from neutral atoms. Every run is a single point at a structure that r²SCAN relaxed in our DFT code, in a cell that a learned potential had quenched. A defect's structure is a minimum from a search about one site. It needn't be the lowest there, nor its charge the stable one. The cell has one defect for about 100 O, and a uniform background cancels any charge. Its O are matched to the perfect film's by the least movement, which also names any vacant site, and a distance from the defect is from the nearest of that site and its H. r²SCAN and LAK are meta-GGAs, and HSE06 is a screened hybrid. A quadrupole coupling, as NMR sees it, is C_Q = eQV_zz/h, where V_zz is the largest principal value in size of the electric field gradient at the nucleus, with the atoms at rest and no spin. η is that tensor's asymmetry, from 0 to 1, and near 1 the sign of C_Q means little. Q is 2.85783 for ²H, −25.58 for ¹⁷O, 772 for ¹¹⁵In, 107 for ⁷¹Ga and 122 for ⁶⁷Zn, in mb (Pyykkö, Mol. Phys. 116, 1328, 2018), the last good to 8%. The cores are frozen, so their polarisation is left out. The atoms described are any H, any hydroxyl's O, the nearest metal to any H on metal and, where electrons are trapped, the nearby metal or pair of metals whose spheres gain most s electrons in r²SCAN. Beside an H, those must also match the metals that hold the electrons in our DFT code. If that leaves no O or no metal, the most changed one is added, which is that within 4 Å whose 1s level the defect moves most, up or down. In, Ga and Zn count as bonded to O within 2.65, 2.35 and 2.5 Å, and to H within 2.45, 2.2 and 2.25, and H to O within 1.3.", "film's_making": "The film is modelled by 8 cubic, periodic and stoichiometric cells of 168 atoms, with no surface and no hydrogen of their own. A learned potential cooled each from a melt, at 10 K/ps from 1,900 to 700 K, at no pressure. r²SCAN relaxed the cells to zero pressure, though a cube keeps a shear stress of about 1 GPa, and aged them: it put a vacancy (neutral, and +2) or a proton at each O, or a hydride beside each metal atom, relaxed, undid that and relaxed again, and kept any form that was over 0.04 eV lower with no O–O or metal–metal bond. A wider search can still find lower ones. A sputtered or ALD film isn't made so, and its structure may differ.", "known_errors": "Against PySCF's r²SCAN with all electrons in 11 small molecules, the gradients at In, Ga and Zn were on average 10 to 12% too small with the usual potentials, and 2 to 4% with semicore ones, which free the next s and p shells. With either they were about 4% too small at O, and 3% too large at H. In four cells of amorphous InGaZnO₄, semicore potentials raised In's by 10%, Ga's by 9% and Zn's by 4%. No value here is corrected for that. In five defects' cells with the usual potentials, a cutoff of 600 eV or four k-points moved an element's in r²SCAN by under 1% on average. No larger cell was tried, and no second code has repeated a film.", "lab_check": "Against seven measured couplings of Zn, Ga and O in crystalline oxides and hydroxides, r²SCAN's median miss was 20%, which misses our bar of 15%, LAK's 20% and HSE06's 18%. r²SCAN's were 20 to 26% too small at three Ga, 43% at the one Zn, and up to 17% too large at three O. With semicore potentials, which we tried afterwards, its median miss was 18%. We found none at In or H, or in a film.", "series": "Quadrupole couplings: pairs of H in oxygen vacancies in amorphous Ga–Zn oxide (Ga:Zn = 2:1)", "cell": {"name": "cell 1, site 114", "atoms_with_no_defect": "Ga48 Zn24 O96", "side_Å": 12.83, "film's_density_g/cm³": 5.08}, "charge": "0", "hydrogen_is": "two H on metals", "metals_about_the_vacant_site_in_the_perfect_film": "Ga3", "atoms_within_4_Å_of_the_defect_or_described_below,_by_their_numbers_in_this_cell,_xyz_in_Å": "the vacant site: -0.72 -1.04 -0.33; H 167: 0.00 0.00 0.00; H 168: -0.70 -1.99 -0.62; Ga 45: -0.97 0.89 -0.82; Ga 32: 0.84 -1.86 -0.97; Ga 20: -2.45 -2.67 -0.13; O 86: -1.40 -3.84 0.84; O 147: -2.66 -2.81 -1.93; O 149: -0.15 2.54 -0.71; O 159: 1.15 -0.60 -2.37; O 136: 1.26 -3.33 -1.96; O 84: -2.56 1.09 0.06; Zn 60: 1.68 2.22 -0.10; O 133: 2.06 -1.88 0.48; O 109: -1.55 0.47 -2.60; O 139: -3.29 -1.37 0.92; O 91: 2.77 0.70 -0.60; Zn 58: -1.38 -3.48 -3.27; Ga 30: -2.82 0.27 1.81; O 112: -1.48 1.25 2.68; O 92: 1.40 2.46 1.87; Ga 33: -0.19 -0.31 -3.61; Ga 34: 3.30 -0.47 0.69; O 161: -0.79 -1.90 -4.34; Ga 27: 2.95 0.16 -2.37; O 157: -2.10 -1.18 3.26; Ga 31: -0.45 -4.50 2.29; O 102: -3.93 -3.90 0.53; Ga 1: 2.01 1.37 3.14", "about_this_form": ["The perfect film here is a lower form of the cell, to which the search for this defect led."], "nuclei": [{"nucleus": "²H of atom 167", "is": "an H on metal", "neighbours_(and_how_many_O_each_metal_has)": "Ga at 1.55 Å (3 O); nearest O at 2.64 and 2.69 Å; H at 2.20 Å", "C_Q_MHz": {"r²SCAN": 0.077, "LAK": 0.081, "HSE06": 0.078}, "η": {"r²SCAN": 0.1, "LAK": 0.1, "HSE06": 0.1}}, {"nucleus": "²H of atom 168", "is": "an H on metal", "neighbours_(and_how_many_O_each_metal_has)": "Ga at 1.58 Å (3 O), Ga at 1.94 Å (4 O); nearest O at 2.46 and 2.49 Å; H at 2.20 Å", "C_Q_MHz": {"r²SCAN": 0.096, "LAK": 0.1, "HSE06": 0.099}, "η": {"r²SCAN": 0.04, "LAK": 0.04, "HSE06": 0.04}}, {"nucleus": "¹⁷O of atom 102", "is": "the most changed O within 4 Å", "neighbours_(and_how_many_O_each_metal_has)": "Ga at 1.86 Å (4 O), Zn at 1.95 Å (5 O), Ga at 2.03 Å (4 O), Ga at 2.09 Å (5 O)", "from_the_defect_Å": 3.92, "in_the_perfect_film": "Ga at 1.82 Å (4 O), Zn at 1.89 Å (4 O), Ga at 1.95 Å (5 O)", "moved_from_there_Å": 0.17, "in_the_perfect_film_in_r²SCAN": {"C_Q_MHz": 3.75, "η": 0.79}, "C_Q_MHz": {"r²SCAN": -2.17, "LAK": -2.02, "HSE06": -2.3}, "η": {"r²SCAN": 0.91, "LAK": 0.91, "HSE06": 0.92}}, {"nucleus": "⁷¹Ga of atom 45", "is": "the nearest metal to an H on metal", "neighbours": "O at 1.83, 1.84 and 1.91 Å; H at 1.55 Å; nearest metal Zn at 3.05 Å", "from_the_defect_Å": 1.55, "in_the_perfect_film": "O at 1.82, 1.83, 1.87 and 1.87 Å; nearest metal Ga at 3.06 Å", "moved_from_there_Å": 0.33, "in_the_perfect_film_in_r²SCAN": {"C_Q_MHz": 11.5, "η": 0.87}, "C_Q_MHz": {"r²SCAN": -18.5, "LAK": -18.3, "HSE06": -18.9}, "η": {"r²SCAN": 0.76, "LAK": 0.76, "HSE06": 0.75}}, {"nucleus": "⁷¹Ga of atom 32", "is": "the nearest metal to an H on metal", "neighbours": "O at 1.82, 1.90 and 1.91 Å; H at 1.58 Å; nearest metal Ga at 3.23 Å", "from_the_defect_Å": 1.58, "in_the_perfect_film": "O at 1.82, 1.86, 1.86 and 1.88 Å; nearest metal Ga at 3.15 Å", "moved_from_there_Å": 0.12, "in_the_perfect_film_in_r²SCAN": {"C_Q_MHz": 11.3, "η": 0.61}, "C_Q_MHz": {"r²SCAN": -14.9, "LAK": -14.6, "HSE06": -14.9}, "η": {"r²SCAN": 0.33, "LAK": 0.33, "HSE06": 0.33}}], "other_atoms_within_4_Å": {"columns": "the atom (and its neighbours), its distance from the defect in Å, C_Q in MHz in the perfect film in r²SCAN, the same here in r²SCAN, LAK and HSE06, and η here in r²SCAN", "rows": ["Ga 20 (4 O and 1 H, was 4 O) 1.94 18.1 25.6 26.0 26.7 0.72", "O 86 (Ga3) 2.46 4.71 4.54 4.19 4.75 0.92", "O 147 (Ga2Zn) 2.49 6.36 5.78 5.34 5.98 0.52", "O 149 (Ga2Zn) 2.64 6.19 5.18 4.84 5.35 0.33", "O 159 (Ga3) 2.69 5.64 5.98 5.64 6.14 0.26", "O 136 (Ga2Zn) 2.73 5.66 -3.40 -3.15 -3.59 0.96", "O 84 (Ga3) 2.78 5.79 5.80 5.39 6.02 0.17", "Zn 60 (4 O) 2.79 -13.3 -13.8 -13.9 -14.1 0.62", "O 133 (Ga3) 2.83 5.78 5.99 5.55 6.24 0.33", "O 109 (Ga3) 2.85 6.12 5.98 5.53 6.21 0.60", "O 139 (Ga3) 2.88 5.91 6.25 5.85 6.44 0.34", "O 91 (Ga2Zn) 2.92 5.22 5.46 5.19 5.59 0.39", "Zn 58 (4 O) 3.11 -18.8 16.8 17.1 17.0 0.60", "Ga 30 (5 O) 3.28 -18.7 -17.2 -17.2 -17.6 0.42", "O 112 (Ga2Zn) 3.31 3.94 3.91 3.73 3.99 0.95", "O 92 (Ga2Zn) 3.40 6.45 6.40 5.95 6.57 0.23", "Ga 33 (4 O) 3.40 -11.1 8.4 8.4 8.9 0.94", "Ga 34 (4 O) 3.40 13.9 11.0 11.1 11.5 0.35", "O 161 (Ga2Zn) 3.72 6.63 6.41 5.99 6.62 0.16", "Ga 27 (4 O) 3.78 27.9 28.3 28.5 29.3 0.41", "O 157 (Ga2Zn) 3.85 4.34 4.41 4.09 4.54 0.83", "Ga 31 (4 O) 3.86 -26.1 -27.7 -27.7 -29.0 0.20", "Ga 1 (4 O) 3.97 -24.4 -24.4 -24.4 -25.4 0.82"]}, "run_times": ["r²SCAN ground state, with core levels and field gradients, in VASP, 2 runs (168 to 169 atoms): 591 to 691 s each on 16 vCPUs (AMD EPYC).", "LAK ground state, with core levels and field gradients, in VASP (169 atoms): 1,097 s on 16 vCPUs (AMD EPYC).", "HSE06 ground state, with core levels and field gradients, in VASP (169 atoms): 4,446 s on 16 vCPUs (AMD EPYC)."]}